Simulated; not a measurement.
{"formula": "Y3RhIr2", "space_group": "Cmmm", "property": "relaxed structure and formation energy", "method": {"name": "r²SCAN", "program": "our DFT code", "known_error": "On alloys and other crystals with few anions or none in our tests, it missed measured formation enthalpies by 0.05 eV per atom and volumes by 1.5% on average. Its competing phases and elements may have used any of our builds. Put on one zero, their energies agreed within 0.13 meV per atom in nine of ten, but about one magnetic run in fifty ended in another state."}, "notes": ["A learned potential took the relaxation's first steps, and DFT finished it. No distortion of lower symmetry was looked for, except any that an order of spins or orbitals brings, so the crystal may be unstable against one.", "The values with spin–orbit coupling rest on a further run, with no atom moved and the spins started along c. All the others leave it out. In our tests on six compounds, our DFT code and VASP differed by 0.01 eV per atom on average in the coupling's effect on the formation energy.", "The hull is built from a list of measured and predicted phases of these elements, in the same method. Most of those were relaxed by a learned potential and then loosely by DFT, which in a few left the potential's cell as it was.", "In our tests the cohesive energies of 22 transition metals missed by 0.4 eV per atom on average, and a compound carries its elements' errors in proportion.", "The states at the Fermi level are averaged over about 0.1 eV.", "A label such as Y1 counts that element's sites, in the structure's order.", "The formation energy is relative to hcp Y (ferromagnetic in r²SCAN, unlike the real metal; the moments lower that metal by about 40 meV per Y atom), fcc Rh and fcc Ir.", "Our list of phases has no other structure of this formula, so none was compared."], "caution": "Some of these results are doubtful; see the notes after them.", "structure": {"cell": {"a": 4.821, "b": 14.467, "c": 3.431}, "sites": [["Y", "2a", 0, 0, 0], ["Y", "4i", 0, 0.3327, 0], ["Rh", "2c", 0.5, 0, 0.5], ["Ir", "4j", 0, 0.1659, 0.5]], "relaxed_in": "r²SCAN", "before_relaxation": {"source": "a calculated one from the Alexandria database", "space_group": "Cmmm", "cell": {"a": 4.788, "b": 14.369, "c": 3.54}, "sites": [["Y", "2a", 0, 0, 0], ["Y", "4i", 0, 0.3324, 0], ["Rh", "2c", 0.5, 0, 0.5], ["Ir", "4j", 0, 0.1661, 0.5]]}}, "values": {"formation_energy_eV_per_atom": -0.874, "energy_above_hull_meV_per_atom": 8, "cohesive_energy_eV_per_atom": 6.22, "band_gap_eV": 0.0, "states_at_fermi_level_per_eV_per_atom": 0.34, "unenhanced_sommerfeld_coefficient_mJ_per_K2_per_mol_of_atoms": 0.79, "density_g_per_cm3": 10.46, "volume_Å3_per_atom": 19.94, "magnetic_order": "antiferromagnetic", "kind_of_order_is_decided_in_this_method": false, "net_moment_μB_per_formula_unit": 0.0, "formation_energy_with_spin_orbit_eV_per_atom": -0.854, "band_gap_with_spin_orbit_eV": 0.0, "states_at_fermi_level_with_spin_orbit_per_eV_per_atom": 0.33, "dimensions_of_bonding": 3, "is_polar": false, "nearest_neighbours_Å": {"Y–Ir": 2.95, "Y–Rh": 2.96}, "neighbours": {"Y1": "4 Ir at 2.95 Å, 4 Rh at 2.96 Å and 6 Y (4 at 3.42 and 2 at 3.43 Å)", "Y2": "6 Ir at 2.96 Å, 2 Rh at 2.97 Å and 6 Y (2 at 3.40, 2 at 3.42 and 2 at 3.43 Å)", "Rh": "8 Y (4 at 2.96 and 4 at 2.97 Å), 4 Ir at 3.40 Å and 2 Rh at 3.43 Å", "Ir": "8 Y (2 at 2.95 and 6 at 2.96 Å), 2 Rh at 3.40 Å and 4 Ir (2 at 3.42 and 2 at 3.43 Å)"}, "lowest_mixture_of_other_formulas": [{"formula": "Y2RhIr", "space_group": "Fm-3m", "share_of_atoms": 0.667, "formation_energy_eV_per_atom": -0.891, "structure_is_from": "the Materials Project"}, {"formula": "Y4Ir3", "space_group": "R-3m", "share_of_atoms": 0.233, "formation_energy_eV_per_atom": -0.859, "structure_is_from": "Alexandria"}, {"formula": "YIr2", "space_group": "Fd-3m", "share_of_atoms": 0.1, "formation_energy_eV_per_atom": -0.872, "structure_is_from": "the Materials Project"}], "energy_above_that_mixture_meV_per_atom": 8}, "notes_on_the_results": {"notes": ["The relaxed crystal is itself among the listed phases, one from Alexandria.", "The magnetic order is undecided, since the lowest states are too close to rank with confidence. Only some starts reach its moments, and DFT often gives such a metal moments that the real one lacks, so this one's may not be real.", "In its magnetic order, a distortion strains the crystal by up to 0.3%, which is averaged out in the structure that is given."]}, "run_times": {"relaxation_and_ground_state": ["The learned potential PET-MAD, first guess at the structure, which DFT may not use (6 atoms): 14 s on 4 vCPUs (AMD EPYC).", "Our DFT code, r²SCAN single point, 13 runs: from 8 s (6 atoms, 280 k-points, light settings) to 41 s (12 atoms, 144 k-points, spin-polarised, light settings) on 4 vCPUs (AMD EPYC), summing to 4.9 min.", "Our DFT code, r²SCAN single point, 5 runs (spin-polarised): from 10 s (12 atoms, 144 k-points, light settings) to 77 s (24 atoms, 120 k-points, light settings) on 16 vCPUs (AMD EPYC), summing to 2.5 min.", "Our DFT code, r²SCAN relaxation, 4 runs: from 15 s (6 atoms, 320 k-points, spin-polarised, 5 steps) to 40 s (12 atoms, 160 k-points, spin-polarised, 5 steps) on 16 vCPUs (AMD EPYC), summing to 92 s.", "Our DFT code, r²SCAN single point with band energies (12 atoms, 384 k-points, bands at 271 k-points, spin-polarised): 55 s on 16 vCPUs (AMD EPYC).", "Our DFT code, r²SCAN single point with density of states (12 atoms, 72 k-points, 576-point k-mesh for the density of states, spin-polarised): 23 s on 16 vCPUs (AMD EPYC).", "Our DFT code, r²SCAN+SOC single point with density of states (12 atoms, 72 k-points, 576-point k-mesh for the density of states): 73 s on 16 vCPUs (AMD EPYC).", "Together these used 2.1 vCPU-hours."]}}